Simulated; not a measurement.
{"film": "amorphous In–Zn oxide (In:Zn = 5:1)", "defect": "an oxygen vacancy", "method": "Plane-wave PAW DFT in VASP 6.6.1, with the potentials In_d, Ga_d_GW, Zn, O and H, at 450 eV, in a periodic amorphous cell of about 72 metal atoms, made self-consistent at the one k-point (¼, ¼, ¼). Each run begins with a rough one in PBEsol, which in a charged cell gives a BRMIX warning, as it starts from neutral atoms. Every run is a single point at a structure that r²SCAN relaxed in our DFT code, in a cell that a learned potential had quenched. A defect's structure is a minimum from a search about one site. It needn't be the lowest there, nor its charge the stable one. The cell has one defect for about 100 O, and a uniform background cancels any charge. Its O are matched to the perfect film's by the least movement, which also names any vacant site, and a distance from the defect is from the nearest of that site and its H. The O K edge is the absorption of X-rays by one O's 1s electron, in the dipole approximation, as the mean of three polarisations. The cell is made self-consistent, without spin, with a whole 1s electron or half of one taken from that O and from the cell, in the meta-GGA r²SCAN or LAK. With that density held, the empty levels are found at four special k-points. A line's energy is its level, plus the cost in total energy of the whole hole in the same functional, plus one constant for each method, which puts crystalline ZnO's highest peak at 537.6 eV, the median of seven published spectra, which span 1.1 eV. Lines are Gaussians, 1 eV wide at half height, and there are no vibrations or excitations of a second electron. Everything is for 528 to 548 eV. The edge is where the cross-section first reaches 0.25 Mb, the mean energy is weighted by it, and a peak is a maximum that stands out by 3% of the highest. An initial-state shift is the depth of r²SCAN's 1s level with no hole, less the mean in the perfect cell. For that, the levels of the half of the atoms that lie furthest from the defect are aligned with the perfect cell's. The O is the hydroxyl's, or at a vacancy the one within 4 Å whose level the vacancy changes most, up or down. It's compared with the O at the same site of the perfect film. A film's spectrum would be the mean over all its O. In, Ga and Zn count as bonded to O within 2.65, 2.35 and 2.5 Å, and to H within 2.45, 2.2 and 2.25, and H to O within 1.3.", "film's_making": "The film is modelled by 7 cubic, periodic and stoichiometric cells of 174 atoms, with no surface and no hydrogen of their own. A learned potential cooled each from a melt, at 30 K/ps from 1,900 to 700 K, at no pressure. Most compositions were cooled more slowly, but those like this one then tend to crystallise. 1 more of this film's cells was dropped for beginning to crystallise. r²SCAN relaxed the cells to zero pressure, though a cube keeps a shear stress of about 1 GPa, and aged them: it put a vacancy (neutral, and +2) or a proton at each O, or a hydride beside each metal atom, relaxed, undid that and relaxed again, and kept any form that was over 0.04 eV lower with no O–O or metal–metal bond. A wider search can still find lower ones. A sputtered or ALD film isn't made so, and its structure may differ.", "known_errors": "At three sites in r²SCAN with a whole hole, a 3×3×3 mesh in place of the four k-points changed the cross-section by 1% on average, and moved the edge and peaks by at most 0.1 eV, though a faint peak can come or go. No larger cell was tried, and no second code has repeated a spectrum.", "lab_check": "Six measured peaks of crystalline β-Ga₂O₃, In₂O₃ and Mg(OH)₂ were compared with our nearest ones. On the scale that we had fixed beforehand, from the highest peaks of ZnO and MgO, r²SCAN's with a whole hole were 1.0 eV off on average, or 30% of the peaks' spacing, which misses our bar of 15%. That matched different peaks of MgO, so after seeing the spectra we set the scale here on ZnO alone. On it the miss is 0.5 eV (15%) with a whole hole in either functional, which is no fresh test. Half a hole does as well on the oxides, but gives no separate first peak in the hydroxide. The heights weren't checked, and we found no measured spectrum of a film like these or of a defect.", "series": "O K edges: oxygen vacancies in amorphous In–Zn oxide (In:Zn = 5:1)", "cell": {"name": "cell 1, site 137", "atoms_with_no_defect": "In60 Zn12 O102", "side_Å": 13.3, "film's_density_g/cm³": 6.63}, "charge": "0", "metals_about_the_vacant_site_in_the_perfect_film": "In3", "atoms_within_4_Å_of_the_defect_or_described_below,_by_their_numbers_in_this_cell,_xyz_in_Å": "the vacant site: 0.00 0.00 0.00; In 15: -0.53 0.59 1.72; In 50: -2.38 -0.37 -0.45; In 39: 2.09 0.31 -1.37; O 145: 1.00 -1.32 -2.13; O 85: -1.66 0.67 -2.09; O 141: 1.25 -2.57 0.77; O 100: 0.62 -0.87 2.81; In 21: 0.15 -2.92 -0.96; O 156: -1.67 -2.05 -1.66; O 165: -0.21 3.10 -0.57; O 80: -2.59 -1.19 1.48; In 35: 2.55 -1.09 1.71; O 164: 3.22 -0.98 -0.28; In 7: -0.71 -0.85 -3.20; O 113: 0.39 2.58 2.21; Zn 64: -0.16 -2.68 2.30; O 153: 1.50 1.75 -2.70; O 138: 3.03 2.11 -0.42; In 31: -1.51 2.72 -2.05; In 27: 2.41 2.79 1.48; O 78: -3.82 1.01 0.50; O 158: 3.09 0.94 2.36", "about_this_form": ["In r²SCAN this form's highest filled level lies over the conduction edge or within 0.3 eV of it, so in a larger cell the band may take its electrons."], "O": "atom 85", "is": "the most changed O within 4 Å", "neighbours_(and_how_many_O_each_metal_has)": "In at 2.05 Å (4 O), In at 2.07 Å (5 O), In at 2.11 Å (5 O)", "from_the_defect_Å": 2.75, "in_the_perfect_film": "In at 2.11 Å (4 O), In at 2.15 Å (6 O), In at 2.18 Å (5 O), In at 2.38 Å (6 O)", "moved_from_there_Å": 0.46, "initial-state_shift_in_r²SCAN_eV": -0.34, "of_which_the_change_from_the_perfect_film_eV": -0.42, "absorption_in_the_perfect_film": {"cross-section_in_Mb_at_every_0.5_eV_from_528_eV": {"r²SCAN, whole hole": "0.00 0.00 0.00 0.00 0.00 0.02 0.06 0.14 0.31 0.62 0.95 1.09 1.15 1.02 0.71 0.65 0.78 0.86 0.80 0.64 0.53 0.52 0.50 0.45 0.43 0.43 0.41 0.38 0.36 0.34 0.32 0.30 0.29 0.31 0.34 0.35 0.37 0.40 0.43 0.48 0.47", "r²SCAN, half a hole": "0.00 0.00 0.00 0.01 0.02 0.05 0.10 0.18 0.33 0.59 0.85 1.07 1.26 1.08 0.85 0.88 0.98 1.05 0.97 0.81 0.76 0.71 0.61 0.55 0.55 0.55 0.51 0.47 0.44 0.40 0.38 0.34 0.35 0.37 0.37 0.39 0.41 0.44 0.50 0.52 0.48", "LAK, whole hole": "0.00 0.00 0.00 0.00 0.01 0.02 0.06 0.15 0.31 0.62 0.92 1.05 1.12 1.03 0.76 0.67 0.75 0.79 0.73 0.60 0.50 0.50 0.47 0.42 0.40 0.41 0.40 0.37 0.35 0.34 0.32 0.30 0.29 0.31 0.34 0.35 0.37 0.40 0.43 0.47 0.46"}, "peaks_in_eV_(and_Mb)": {"r²SCAN, whole hole": "534.0 (1.15), 536.5 (0.86)", "r²SCAN, half a hole": "534.0 (1.26), 536.5 (1.05), 547.3 (0.52)", "LAK, whole hole": "534.1 (1.12), 536.4 (0.79)"}, "edge_eV": {"r²SCAN, whole hole": 531.86, "r²SCAN, half a hole": 531.78, "LAK, whole hole": 531.85}, "mean_energy_eV": {"r²SCAN, whole hole": 538.33, "r²SCAN, half a hole": 538.41, "LAK, whole hole": 538.33}}, "absorption_with_the_defect": {"cross-section_in_Mb_at_every_0.5_eV_from_528_eV": {"r²SCAN, whole hole": "0.00 0.00 0.00 0.01 0.04 0.08 0.15 0.25 0.42 0.68 0.80 0.73 0.71 0.64 0.67 0.85 0.90 0.82 0.72 0.59 0.54 0.57 0.59 0.57 0.57 0.54 0.46 0.42 0.39 0.37 0.37 0.35 0.32 0.30 0.32 0.34 0.35 0.34 0.32 0.34 0.36", "r²SCAN, half a hole": "0.00 0.00 0.02 0.05 0.09 0.13 0.19 0.29 0.49 0.69 0.74 0.79 0.74 0.67 0.78 0.94 1.00 0.96 0.83 0.72 0.73 0.75 0.72 0.74 0.75 0.67 0.59 0.53 0.47 0.45 0.43 0.40 0.37 0.37 0.38 0.40 0.39 0.37 0.37 0.38 0.40", "LAK, whole hole": "0.00 0.00 0.00 0.01 0.04 0.08 0.15 0.24 0.41 0.66 0.77 0.70 0.71 0.68 0.73 0.87 0.87 0.77 0.66 0.55 0.52 0.55 0.56 0.54 0.53 0.51 0.44 0.41 0.40 0.38 0.38 0.35 0.32 0.30 0.31 0.32 0.34 0.33 0.32 0.34 0.36"}, "peaks_in_eV_(and_Mb)": {"r²SCAN, whole hole": "532.9 (0.80), 535.9 (0.91), 538.9 (0.59), 546.1 (0.35)", "r²SCAN, half a hole": "533.6 (0.80), 536.0 (1.00), 538.4 (0.75), 539.8 (0.76), 545.7 (0.40)", "LAK, whole hole": "532.9 (0.77), 535.7 (0.89), 538.8 (0.56)"}, "edge_eV": {"r²SCAN, whole hole": 531.5, "r²SCAN, half a hole": 531.33, "LAK, whole hole": 531.52}, "mean_energy_eV": {"r²SCAN, whole hole": 538.34, "r²SCAN, half a hole": 538.42, "LAK, whole hole": 538.33}}, "change_from_the_perfect_film_eV": {"edge": {"r²SCAN, whole hole": -0.36, "r²SCAN, half a hole": -0.45, "LAK, whole hole": -0.32}, "mean energy": {"r²SCAN, whole hole": 0.01, "r²SCAN, half a hole": 0.01, "LAK, whole hole": 0.0}}, "run_times": ["r²SCAN ground state, with core levels and field gradients, in VASP, 2 runs (173 to 174 atoms): 667 to 740 s each on 16 vCPUs (AMD EPYC).", "r²SCAN single point with a core hole, and its absorption at that density, in VASP, 2 runs (173 to 174 atoms): 1,887 to 2,639 s each on 16 vCPUs (AMD EPYC, Intel Xeon).", "r²SCAN single point with half a core hole, and its absorption at that density, in VASP, 2 runs (173 to 174 atoms): 2,026 to 2,876 s each on 16 vCPUs (AMD EPYC).", "LAK single point with a core hole, and its absorption at that density, in VASP, 2 runs (173 to 174 atoms): 2,329 to 2,810 s each on 16 vCPUs (AMD EPYC).", "LAK ground state, with core levels and field gradients, in VASP, 2 runs (173 to 174 atoms): 583 to 945 s each on 16 vCPUs (AMD EPYC)."]}